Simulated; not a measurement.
{"formula": "Sr2Ca", "space_group": "Cm", "property": "relaxed structure and formation energy", "method": {"name": "r²SCAN", "program": "dft", "known_error": "On alloys and other crystals with few anions or none in our tests, it missed measured formation enthalpies by 0.05 eV per atom and volumes by 1.5% on average. Its competing phases and elements may have used any of our builds. Put on one zero, their energies agreed within 0.13 meV per atom in nine of ten, but about one magnetic run in fifty ended in another state."}, "notes": ["A learned potential took the relaxation's first steps, and DFT finished it. No distortion of lower symmetry was looked for, except any that an order of spins or orbitals brings, so the crystal may be unstable against one.", "The states at the Fermi level are averaged over about 0.1 eV.", "A label such as Sr1 counts that element's sites, in the structure's order."], "values": {"formation_energy_eV_per_atom": null, "cohesive_energy_eV_per_atom": 1.9, "band_gap_eV": 0.0, "states_at_fermi_level_per_eV_per_atom": 0.35, "unenhanced_sommerfeld_coefficient_mJ_per_K2_per_mol_of_atoms": 0.83, "density_g_per_cm3": 2.29, "volume_Å3_per_atom": 52.1, "magnetic_order": "ferrimagnetic", "kind_of_order_is_decided_in_this_method": true, "net_moment_μB_per_formula_unit": 0.01, "dimensions_of_bonding": 3, "is_polar": true, "nearest_neighbours_Å": {"Ca–Ca": 4.1, "Sr–Ca": 4.1, "Sr–Sr": 4.15}, "neighbours": {"Sr1": "5 Ca (2 at 4.12, 1 at 4.14 and 2 at 4.22 Å) and 7 Sr at 4.18 to 4.24 Å [anticuboctahedron]", "Sr2": "8 Sr at 4.15 to 4.24 Å and 4 Ca (2 at 4.21 and 2 at 4.28 Å) [anticuboctahedron]", "Sr3": "3 Ca (2 at 4.14 and 1 at 4.29 Å) and 9 Sr at 4.15 to 4.23 Å [anticuboctahedron]", "Sr4": "4 Ca (1 at 4.10, 2 at 4.14 and 1 at 4.25 Å) and 8 Sr at 4.18 to 4.23 Å [anticuboctahedron]", "Ca1": "4 Ca (2 at 4.10 and 2 at 4.21 Å) and 8 Sr at 4.12 to 4.29 Å [anticuboctahedron]", "Ca2": "8 Sr at 4.10 to 4.28 Å and 4 Ca (2 at 4.10 and 2 at 4.21 Å) [anticuboctahedron]"}, "energy_above_hull_meV_per_atom": null}, "structure": {"cell": {"a": 15.459, "b": 4.209, "c": 9.956, "beta": 105.16}, "sites": [["Sr", "2a", 0, 0, 0], ["Sr", "2a", 0.0534, 0, 0.6037], ["Sr", "2a", 0.3296, 0, 0.6661], ["Sr", "2a", 0.6701, 0, 0.3266], ["Ca", "2a", 0.3878, 0, 0.2677], ["Ca", "2a", 0.7252, 0, 0.9458]], "relaxed_in": "r²SCAN", "before_relaxation": {"source": "a calculated one from the Alexandria database", "space_group": "Cm", "cell": {"a": 15.504, "b": 4.123, "c": 9.868, "beta": 105.76}, "sites": [["Sr", "2a", 0, 0, 0], ["Sr", "2a", 0.0556, 0, 0.6083], ["Sr", "2a", 0.3309, 0, 0.6663], ["Sr", "2a", 0.6696, 0, 0.3265], ["Ca", "2a", 0.3876, 0, 0.2702], ["Ca", "2a", 0.7252, 0, 0.9485]]}}, "notes_on_the_results": {"notes": ["The energy above the hull has no value, since the competing phases weren't searched for spins that no one atom holds, which could lower them too. Nor were the elements, so the formation energy, which such spins could change by much of its size, has no value either.", "The spin density's absolute value adds up to 1.77 μB per formula unit, and the moments within atomic spheres, without their signs, to 0.11. Before it's relaxed, this state lies 39 meV per atom below the one without spin. DFT often gives a metal weak moments that the real one lacks, so this one's may not be real."]}, "run_times": {"relaxation_and_ground_state": ["The learned potential PET-MAD, first guess at the structure, which DFT may not use (6 atoms): 11 s on 4 vCPUs (AMD EPYC).", "r²SCAN single point, 3 runs (6 atoms): from 20 s (120 k-points, light settings) to 2.2 min (120 k-points, spin-polarised, light settings) on 4 vCPUs (Intel Xeon), summing to 3.4 min.", "r²SCAN relaxation, 2 runs (6 atoms, 5 steps): 38 s (288 k-points) and 93 s (120 k-points, spin-polarised) on 16 vCPUs (Intel Xeon).", "r²SCAN single point, 18 runs: from 21 s (6 atoms, 80 k-points, light settings) to 7.7 min (6 atoms, 288 k-points, spin-polarised) on 4 vCPUs (Intel Xeon), summing to 58 min.", "r²SCAN relaxation, 2 runs (6 atoms, spin-polarised): 6.5 min (120 k-points, 7 steps) and 12 min (288 k-points, 4 steps) on 4 vCPUs (Intel Xeon).", "r²SCAN single point with band energies, 3 runs (6 atoms, 288 k-points, spin-polarised): from 4.4 min (bands at 17 k-points) to 14 min (bands at 128 k-points) on 4 vCPUs (Intel Xeon), summing to 24 min.", "Together these used 7.5 vCPU-hours."]}}